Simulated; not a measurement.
{"film": "amorphous In–Ga–Zn oxide (In:Ga:Zn = 1:1:2)", "defect": "one added H", "method": "Plane-wave PAW DFT in VASP 6.6.1, with the potentials In_d, Ga_d_GW, Zn, O and H, at 450 eV, in a periodic amorphous cell of about 72 metal atoms, made self-consistent at the one k-point (¼, ¼, ¼). Each run begins with a rough one in PBEsol, which in a charged cell gives a BRMIX warning, as it starts from neutral atoms. Every run is a single point at a structure that r²SCAN relaxed in our DFT code, in a cell that a learned potential had quenched. A defect's structure is a minimum from a search about one site. It needn't be the lowest there, nor its charge the stable one. The cell has one defect for about 100 O, and a uniform background cancels any charge. Its O are matched to the perfect film's by the least movement, which also names any vacant site, and a distance from the defect is from the nearest of that site and its H. r²SCAN and LAK are meta-GGAs, and HSE06 is a screened hybrid. A quadrupole coupling, as NMR sees it, is C_Q = eQV_zz/h, where V_zz is the largest principal value in size of the electric field gradient at the nucleus, with the atoms at rest and no spin. η is that tensor's asymmetry, from 0 to 1, and near 1 the sign of C_Q means little. Q is 2.85783 for ²H, −25.58 for ¹⁷O, 772 for ¹¹⁵In, 107 for ⁷¹Ga and 122 for ⁶⁷Zn, in mb (Pyykkö, Mol. Phys. 116, 1328, 2018), the last good to 8%. The cores are frozen, so their polarisation is left out. The atoms described are any H, any hydroxyl's O, the nearest metal to any H on metal and, where electrons are trapped, the nearby metal or pair of metals whose spheres gain most s electrons in r²SCAN. Beside an H, those must also match the metals that hold the electrons in our DFT code. If that leaves no O or no metal, the most changed one is added, which is that within 4 Å whose 1s level the defect moves most, up or down. In, Ga and Zn count as bonded to O within 2.65, 2.35 and 2.5 Å, and to H within 2.45, 2.2 and 2.25, and H to O within 1.3.", "film's_making": "The film is modelled by 8 cubic, periodic and stoichiometric cells of 162 atoms, with no surface and no hydrogen of their own. A learned potential cooled each from a melt, at 30 K/ps from 1,900 to 700 K, at no pressure. Most compositions were cooled more slowly, but those like this one then tend to crystallise. r²SCAN relaxed the cells to zero pressure, though a cube keeps a shear stress of about 1 GPa, and aged them: it put a vacancy (neutral, and +2) or a proton at each O, or a hydride beside each metal atom, relaxed, undid that and relaxed again, and kept any form that was over 0.04 eV lower with no O–O or metal–metal bond. A wider search can still find lower ones. A sputtered or ALD film isn't made so, and its structure may differ.", "known_errors": "Against PySCF's r²SCAN with all electrons in 11 small molecules, the gradients at In, Ga and Zn were on average 10 to 12% too small with the usual potentials, and 2 to 4% with semicore ones, which free the next s and p shells. With either they were about 4% too small at O, and 3% too large at H. In four cells of amorphous InGaZnO₄, semicore potentials raised In's by 10%, Ga's by 9% and Zn's by 4%. No value here is corrected for that. In five defects' cells with the usual potentials, a cutoff of 600 eV or four k-points moved an element's in r²SCAN by under 1% on average. No larger cell was tried, and no second code has repeated a film.", "lab_check": "Against seven measured couplings of Zn, Ga and O in crystalline oxides and hydroxides, r²SCAN's median miss was 20%, which misses our bar of 15%, LAK's 20% and HSE06's 18%. r²SCAN's were 20 to 26% too small at three Ga, 43% at the one Zn, and up to 17% too large at three O. With semicore potentials, which we tried afterwards, its median miss was 18%. We found none at In or H, or in a film.", "series": "Quadrupole couplings: added H atoms in amorphous In–Ga–Zn oxide (In:Ga:Zn = 1:1:2)", "cell": {"name": "cell 1, site 73", "atoms_with_no_defect": "In18 Ga18 Zn36 O90", "side_Å": 12.81, "film's_density_g/cm³": 5.67}, "charge": "+1", "hydrogen_is": "a hydroxyl", "atoms_within_4_Å_of_the_defect_or_described_below,_by_their_numbers_in_this_cell,_xyz_in_Å": "H 162: 0.00 0.00 0.00; O 160: 0.59 -0.78 -0.16; O 101: -1.26 1.19 0.16; Zn 65: -0.12 -2.15 -1.38; In 7: 2.55 -0.30 0.51; In 16: -2.43 0.26 -1.31; Zn 40: -2.18 0.37 1.74; O 128: 1.96 1.26 1.81; Ga 22: -0.61 2.92 0.30; O 109: -0.67 0.12 3.05; O 82: -2.96 -0.90 0.50; Zn 45: 0.28 -1.56 2.76; O 73: -2.10 -1.73 -1.94; O 153: 2.08 -1.76 2.11; Ga 30: 0.64 1.50 3.06; O 151: 0.93 -1.85 -2.90; O 152: -0.33 2.84 2.26; Zn 56: -2.52 -2.73 -0.14; O 127: 1.16 3.55 0.10; O 156: 3.41 1.52 -0.38; Zn 47: 2.10 -0.33 -3.14; Ga 19: 2.59 2.69 0.79; O 83: 1.23 1.39 -3.40; O 143: -0.90 -3.74 -0.49; O 159: -0.88 3.41 -1.65; Zn 59: -0.54 2.25 -3.20; O 141: 3.53 -0.57 -1.75", "nuclei": [{"nucleus": "²H of atom 162", "is": "a hydroxyl's H", "neighbours_(and_how_many_O_each_metal_has)": "nearest O at 0.986 and 1.75 Å; its O has Zn at 1.97 Å (4 O), In at 2.13 Å (6 O)", "C_Q_MHz": {"r²SCAN": 0.226, "LAK": 0.225, "HSE06": 0.226}, "η": {"r²SCAN": 0.11, "LAK": 0.12, "HSE06": 0.11}}, {"nucleus": "¹⁷O of atom 160", "is": "a hydroxyl's O", "neighbours_(and_how_many_O_each_metal_has)": "Zn at 1.97 Å (4 O), In at 2.13 Å (6 O); H at 0.986 Å", "from_the_defect_Å": 0.99, "in_the_perfect_film": "Zn at 1.94 Å (4 O), Zn at 1.97 Å (4 O), In at 2.17 Å (6 O)", "moved_from_there_Å": 1.03, "in_the_perfect_film_in_r²SCAN": {"C_Q_MHz": 4.36, "η": 0.17}, "C_Q_MHz": {"r²SCAN": 6.58, "LAK": 6.35, "HSE06": 6.8}, "η": {"r²SCAN": 0.58, "LAK": 0.71, "HSE06": 0.56}}, {"nucleus": "⁶⁷Zn of atom 40", "is": "the most changed metal within 4 Å", "neighbours": "O at 1.93, 1.98, 2.00 and 2.02 Å; nearest metal In at 2.99 Å", "from_the_defect_Å": 2.81, "in_the_perfect_film": "O at 1.92, 1.94, 1.96 and 2.04 Å; nearest metal In at 2.95 Å", "moved_from_there_Å": 0.19, "in_the_perfect_film_in_r²SCAN": {"C_Q_MHz": -15.4, "η": 0.84}, "C_Q_MHz": {"r²SCAN": 27.3, "LAK": 27.8, "HSE06": 27.6}, "η": {"r²SCAN": 0.3, "LAK": 0.3, "HSE06": 0.33}}], "other_atoms_within_4_Å": {"columns": "the atom (and its neighbours), its distance from the defect in Å, C_Q in MHz in the perfect film in r²SCAN, the same here in r²SCAN, LAK and HSE06, and η here in r²SCAN", "rows": ["O 101 (InGaZn) 1.75 3.03 3.24 2.97 3.42 0.89", "Zn 65 (4 O) 2.56 23.5 25.1 25.5 -25.7 0.98", "In 7 (6 O) 2.61 -106 127 124 134 0.25", "In 16 (5 O) 2.77 212 138 136 145 0.12", "O 128 (InGa2) 2.95 5.32 5.01 4.58 5.28 0.38", "Ga 22 (5 O) 3.00 -11.8 -10.5 -10.5 -11.0 0.36", "O 109 (InGaZn2) 3.12 -2.03 2.11 2.02 2.19 0.76", "O 82 (InZn3) 3.13 0.95 0.97 0.99 -0.99 0.99", "Zn 45 (4 O) 3.18 21.9 27.0 27.5 27.5 0.55", "O 73 (In2Zn2) 3.34 -4.02 -3.68 -3.47 -3.86 0.96", "O 153 (In3Zn, was In2Zn) 3.44 4.20 2.06 1.88 2.20 0.36", "Ga 30 (4 O) 3.47 -15.7 -14.7 -14.8 -15.4 0.90", "O 151 (GaZn2) 3.56 4.63 4.47 4.03 4.72 0.29", "O 152 (InGa2) 3.64 5.83 4.87 4.46 5.11 0.30", "Zn 56 (4 O) 3.72 26.5 28.5 29.1 29.3 0.72", "O 127 (Ga2Zn) 3.73 4.76 5.04 4.60 5.25 0.86", "O 156 (InGa2, was InGa2Zn) 3.76 -2.70 5.03 4.62 5.31 0.71", "Zn 47 (4 O) 3.79 18.0 -9.8 -9.9 -10.1 0.81", "Ga 19 (4 O) 3.82 15.6 -15.2 -15.1 -15.7 0.90", "O 83 (GaZn2) 3.87 4.09 5.06 4.68 5.31 0.16", "O 143 (InZn3) 3.88 -1.46 -1.54 -1.43 -1.69 0.34", "O 159 (GaZn3) 3.89 2.41 1.83 1.75 1.89 0.70", "Zn 59 (4 O) 3.95 31.8 -8.9 -9.1 -9.3 0.46", "O 141 (InGa2Zn) 3.98 -2.55 -3.78 -3.57 -3.91 0.77"]}, "run_times": ["r²SCAN ground state, with core levels and field gradients, in VASP, 2 runs (162 to 163 atoms): 481 to 581 s each on 16 vCPUs (AMD EPYC, Intel Xeon).", "LAK ground state, with core levels and field gradients, in VASP (163 atoms): 726 s on 16 vCPUs (AMD EPYC).", "HSE06 ground state, with core levels and field gradients, in VASP (163 atoms): 2,761 s on 16 vCPUs (Intel Xeon)."]}